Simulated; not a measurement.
{"formula": "Ag3RuCl2F6", "space_group": "C2/m", "property": "Bader charges", "method": {"name": "r²SCAN, with Bader's analysis of the density", "program": "our DFT code", "known_error": "In our tests on over 100 crystals, our DFT code's and VASP's mean charges of an element differed by 0.01 e in the median, and by about 0.3 e at most, in perchlorates, where our DFT code's match a calculation with all the electrons."}, "notes": ["Sites are numbered by element in the order of the structure's list, and are given only where an element's atoms differ by 0.05 e or more.", "A Bader charge is not an oxidation state: in a salt it's usually smaller, and in an alloy it also counts how the atoms share the space.", "Our own script averages the atoms' charges, and gives any maximum of the density on a bond between two like atoms of a non-metal or metalloid to those atoms.", "The remaining notes are on the crystal's structure and ground state.", "r²SCAN can choose the wrong magnetic order, or give one to a crystal that really has none."], "caution": "The crystal's structure or ground state is in some doubt; see the notes after the results.", "values": {"mean_charges_e": {"Ag": 0.74, "Ru": 2.43, "Cl": -0.52, "F": -0.6}, "charges_of_unlike_sites_e": {"Ag1": 0.78, "Ag2": 0.71}, "mean_basin_volumes_Å3": {"Ag": 20.3, "Ru": 9.6, "Cl": 26.7, "F": 13.7}}, "structure": {"cell": {"a": 13.196, "b": 6.807, "c": 4.591, "beta": 90.65}, "sites": [["Ag", "2a", 0, 0, 0], ["Ag", "4f", 0.25, 0.25, 0.5], ["Ru", "2d", 0, 0.5, 0.5], ["Cl", "4i", 0.1834, 0, 0.1598], ["F", "4i", 0.3836, 0, 0.7328], ["F", "8j", 0.0626, 0.3013, 0.7239]], "relaxed_in": "r²SCAN", "starting_structure": "a calculated one from the Alexandria database"}, "ground_state": {"method": "r²SCAN", "program": "our DFT code", "energy_above_hull_meV_per_atom": 0, "magnetic_order": "antiferromagnetic"}, "notes_on_the_results": {"notes": ["The remaining notes are on the crystal's structure and ground state.", "Without a U, the gap in r²SCAN of a compound with moments on an open d shell can be several times too narrow.", "The ground state leaves out spin–orbit coupling, which is strong on Ru, and can change or remove the moments, and with them the order and any gap."]}, "run_times": {"this_property": ["Our DFT code, r²SCAN single point with Bader charges (24 atoms, 96 k-points, spin-polarised): 39 s on 16 vCPUs (Intel Xeon)."]}}